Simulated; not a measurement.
{"formula": "ScZr2Ge2", "space_group": "P4/mbm", "property": "Bader charges", "method": {"name": "r²SCAN, with Bader's analysis of the density", "program": "our DFT code", "known_error": "In our tests on over 100 crystals, our DFT code's and VASP's mean charges of an element differed by 0.01 e in the median, and by about 0.3 e at most, in perchlorates, where our DFT code's match a calculation with all the electrons."}, "notes": ["A Bader charge is not an oxidation state: in a salt it's usually smaller, and in an alloy it also counts how the atoms share the space.", "Our own script averages the atoms' charges, and gives any maximum of the density on a bond between two like atoms of a non-metal or metalloid to those atoms.", "Electrons between the atoms, as in an electride, count as an atom's unless the density has a maximum there."], "caution": "The crystal's structure or ground state is in some doubt; see the notes after the results.", "structure": {"cell": {"a": 7.183, "c": 3.795}, "sites": [["Sc", "2a", 0, 0, 0], ["Zr", "4h", 0.1664, 0.6664, 0.5], ["Ge", "4g", 0.3677, 0.8677, 0]], "relaxed_in": "r²SCAN", "starting_structure": "a calculated one from the Alexandria database"}, "values": {"mean_charges_e": {"Sc": 1.35, "Zr": 1.1, "Ge": -1.78}, "mean_basin_volumes_Å3": {"Sc": 12.6, "Zr": 17.9, "Ge": 24.7}}, "ground_state": {"method": "r²SCAN", "program": "our DFT code", "energy_above_hull_meV_per_atom": 40, "magnetic_order": "ferromagnetic"}, "notes_on_the_results": {"notes": ["The remaining notes are on the crystal's structure and ground state.", "DFT often gives a metal weak moments that the real one lacks, so this one's may not be real."]}, "run_times": {"this_property": ["Our DFT code, r²SCAN single point with Bader charges (10 atoms, 448 k-points, spin-polarised): 25 s on 16 vCPUs (AMD EPYC)."]}}